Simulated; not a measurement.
{"formula": "Sr2PtAl", "space_group": "Amm2", "property": "plasma frequency and Fermi velocity", "method": {"name": "r²SCAN", "program": "The DFT code and BoltzTraP2 26.3.1", "known_error": "In our tests on 28 metals, its plasma frequencies missed the measured ones by 13% in the median and were mostly too high, most of all in the magnets Fe and FeSn, at 1.7 and 2.6 times the measured."}, "notes": ["BoltzTraP2 interpolated the bands from 713 irreducible k-points. The sums over the Fermi surface are at 300 K, without spin–orbit coupling. The plasma frequency is Drude's, unscreened. All electrons are taken to have one mean free path λ, which isn't calculated. Correlations that make electrons heavier are left out."], "caution": "The crystal's structure or ground state is in some doubt; see the notes after the results.", "structure": {"cell": {"a": 4.366, "b": 4.824, "c": 11.393}, "sites": [["Sr", "2a", 0, 0, 0], ["Sr", "2b", 0.5, 0, 0.2902], ["Pt", "2a", 0, 0, 0.6989], ["Al", "2b", 0.5, 0, 0.5995]], "relaxed_in": "r²SCAN", "starting_structure": "a calculated one from the Alexandria database"}, "values": {"plasma_frequency_eV": 3.66, "rms_fermi_velocity_1e5_m_per_s": 4.93, "resistivity_times_mean_free_path_1e-16_ohm_m2": 20.1, "lowest_plasma_frequency_eV": 2.16, "highest_plasma_frequency_eV": 4.74, "resistivity_times_mean_free_path_along_best_axis_1e-16_ohm_m2": 13.4, "resistivity_times_mean_free_path_along_worst_axis_1e-16_ohm_m2": 52.2}, "ground_state": {"method": "r²SCAN", "program": "dft", "energy_above_hull_meV_per_atom": 72, "magnetic_order": "none"}, "notes_on_the_results": {"notes": ["The plasma frequency is 4.74 eV along a, 3.63 along b and 2.16 along c, with a root mean square of 3.66. On their own k-mesh, these sums have 0.63 states per eV and atom at the Fermi level.", "The resistivity times λ is 13.4 × 10⁻¹⁶ Ω m² along a, 18.1 along b and 52.2 along c, with a harmonic mean of 20.1.", "The remaining notes are on the crystal's structure and ground state.", "Another structure of this formula, one from Alexandria in space group Cm, lies 50 meV per atom below the crystal."]}, "run_times": {"this_property": ["r²SCAN single point with band energies, 4 runs (4 atoms, 420 k-points): from 16 s (bands at 288 k-points) to 45 s (bands at 320 k-points) on 4 vCPUs, summing to 1.9 min.", "r²SCAN single point with band energies (4 atoms, 420 k-points, bands at 713 k-points): 12 s on 16 vCPUs (Intel Xeon).", "BoltzTraP2, band interpolation and Boltzmann transport, 3 runs (4 atoms, 3 bands): from 3 s (112 irreducible k-points) to 4 s (713 irreducible k-points) on 4 vCPUs (AMD EPYC), summing to 10 s.", "Together these used 11 vCPU-minutes."]}}